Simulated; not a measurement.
{"formula": "K4CoIr3S8", "space_group": "R-3m", "property": "relaxed structure and formation energy", "method": {"name": "r²SCAN", "program": "dft", "known_error": "On compounds other than oxides and halides in our tests, it missed measured formation enthalpies by 0.06 eV per atom and volumes by 1.6% on average. Its competing phases and elements may have used any of our builds. Put on one zero, their energies agreed within 0.13 meV per atom in nine of ten, but about one magnetic run in fifty ended in another state."}, "notes": ["A learned potential took the relaxation's first steps, and DFT finished it. No distortion of lower symmetry was looked for, except any that an order of spins or orbitals brings, so the crystal may be unstable against one.", "The values with spin–orbit coupling rest on a further run, with no atom moved. All the others leave it out.", "The hull is built from a list of measured and predicted phases of these elements, in the same method. Most of those were relaxed by a learned potential and then loosely by DFT, which in a few left the potential's cell as it was.", "In our tests the cohesive energies of 22 transition metals missed by 0.4 eV per atom on average, and a compound carries its elements' errors in proportion.", "A label such as K1 counts that element's sites, in the structure's order.", "Our list of phases has no other structure of this formula, so none was compared."], "caution": "Some of these results are doubtful; see the notes after them.", "structure": {"cell": {"a": 7.318, "c": 20.3}, "sites": [["K", "3a", 0, 0, 0], ["K", "9e", 0.5, 0, 0], ["Co", "3b", 0, 0, 0.5], ["Ir", "9d", 0.5, 0, 0.5], ["S", "6c", 0, 0, 0.2224], ["S", "18h", 0.1629, 0.8371, 0.5552]], "relaxed_in": "r²SCAN", "before_relaxation": {"source": "a calculated one from the Alexandria database", "space_group": "R-3m", "cell": {"a": 7.395, "c": 20.271}, "sites": [["K", "3a", 0, 0, 0], ["K", "9e", 0.5, 0, 0], ["Co", "3b", 0, 0, 0.5], ["Ir", "9d", 0.5, 0, 0.5], ["S", "6c", 0, 0, 0.2216], ["S", "18h", 0.1626, 0.8374, 0.5541]]}}, "values": {"formation_energy_eV_per_atom": -0.854, "energy_above_hull_meV_per_atom": 23, "cohesive_energy_eV_per_atom": 4.17, "band_gap_eV": 0.99, "density_g_per_cm3": 5.55, "volume_Å3_per_atom": 19.61, "magnetic_order": "none", "formation_energy_with_spin_orbit_eV_per_atom": -0.855, "band_gap_with_spin_orbit_eV": 0.94, "dimensions_of_bonding": 3, "is_polar": false, "nearest_neighbours_Å": {"Co–S": 2.35, "Ir–S": 2.4, "K–S": 3.08}, "neighbours": {"K1": "6 S at 3.13 Å", "K2": "6 S (4 at 3.08 and 2 at 3.09 Å)", "Co": "6 S at 2.35 Å [CoS₆ octahedron, angles 81 to 99°]", "Ir": "6 S (2 at 2.40 and 4 at 2.41 Å) [IrS₆ octahedron, angles 78 to 102°]", "S1": "3 Ir at 2.40 Å and 3 K at 3.09 Å", "S2": "1 Co at 2.35 Å, 2 Ir at 2.41 Å and 3 K (2 at 3.08 and 1 at 3.13 Å)"}, "shortest_distances_of_other_pairs_Å": {"K–K": 3.66, "Co–Ir": 3.66, "Ir–Ir": 3.66, "K–Co": 3.99, "K–Ir": 3.99}, "lowest_mixture_of_other_formulas": [{"formula": "KIrS2", "space_group": "R-3m", "share_of_atoms": 0.417, "formation_energy_eV_per_atom": -0.877, "structure_is_from": "OQMD"}, {"formula": "K2CoS2", "space_group": "Ibam", "share_of_atoms": 0.312, "formation_energy_eV_per_atom": -1.06, "structure_is_from": "the Materials Project"}, {"formula": "KIr4S8", "space_group": "C2/m", "share_of_atoms": 0.271, "formation_energy_eV_per_atom": -0.664, "structure_is_from": "Alexandria"}], "energy_above_that_mixture_meV_per_atom": 23}, "notes_on_the_results": {"notes": ["Through its 6 S, Co shares edges with 6 Ir. Through its 6 S, Ir shares edges with 2 Co and 4 Ir. That count leaves out K.", "The formation energy is relative to bcc K, ferromagnetic fcc Co (lower in r²SCAN than its usual form), fcc Ir and orthorhombic S₈.", "No lower state came from starting with parallel or opposed spins.", "Whether the band gap is direct is left open, since the calculated cell is nearly 4 copies of a smaller one, whose bands it folds together.", "At its size, the gap in r²SCAN is typically 20 to 40% too narrow, by our tests, and can be under half the real one."]}, "run_times": {"relaxation_and_ground_state": ["The learned potential PET-OMat, first guess at the structure, which DFT may not use (16 atoms): 10 s on 4 vCPUs (AMD EPYC).", "r²SCAN single point, 5 runs (16 atoms): from 5 s (25 k-points, light settings) to 28 s (100 k-points, spin-polarised, light settings) on 4 vCPUs (Intel Xeon), summing to 80 s.", "r²SCAN single point, 4 runs (spin-polarised, light settings): from 11 s (16 atoms, 128 k-points) to 84 s (32 atoms, 64 k-points) on 16 vCPUs (Intel Xeon), summing to 3.0 min.", "r²SCAN relaxation (16 atoms, 50 k-points, 6 steps): 20 s on 4 vCPUs (Intel Xeon).", "r²SCAN relaxation, 4 runs (spin-polarised, 6 steps): from 19 s (16 atoms, 5×5×5 k-mesh) to 43 s (32 atoms, 64 k-points) on 16 vCPUs, summing to 1.9 min.", "r²SCAN single point with band energies, 2 runs (16 atoms, 50 k-points): 8 s (bands at 41 k-points) and 9 s (bands at 45 k-points) on 16 vCPUs.", "r²SCAN single point with band energies (16 atoms, 50 k-points, bands at 11 k-points): 10 s on 4 vCPUs (Intel Xeon).", "r²SCAN+SOC single point with band energies (16 atoms, 25 k-points, bands at 10 k-points): 13 s on 16 vCPUs (Intel Xeon).", "Together these used 95 vCPU-minutes."]}}